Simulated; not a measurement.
{"formula": "Cr2MnCo5", "space_group": "I4/mmm", "property": "magnetocrystalline anisotropy and orbital moments", "method": {"name": "r²SCAN with spin–orbit coupling, in the projected form, by second variation, summed by tetrahedra, without the spins' canting", "program": "dft", "known_error": "On 20 ferromagnetic metals in our tests, given their measured structures and orders, it had the measured easy direction for 16 and the anisotropy constant within a factor of two for 10, but another order can reverse its sign. r²SCAN has no unique form for spins that can tilt. On 60 random magnets with small cells, in the DFT code but with smearing, older PAW data and coarser k-meshes, the spin–orbit part in its multicollinear form, which we trust less, differed from the projected form's by a median of 21%, and had the other sign for 6."}, "notes": ["The anisotropy is for 0 K, and includes the dipolar energy. We haven't tested the orbital moments against measurements.", "The remaining notes are on the crystal's structure and ground state.", "r²SCAN puts the magnetic metals Cr, Fe and Co too low in energy beside many of their compounds, so one that has been made can seem unstable, most of all where that element is among its competing phases.", "r²SCAN can give a metal moments that are too large, or that the real one lacks, and can choose the wrong order."], "values": {"anisotropy_constant_MJ_per_m3": -1.5, "anisotropy_energy_meV_per_magnetic_atom": -0.11, "easy_plane_at_right_angles_to": "c", "direction_is_clear_of_the_k_point_error": true, "orbital_moments_μB": {"spins along c": {"Cr": -0.011, "Mn": 0.01, "Co1": 0.082, "Co2": 0.085}, "spins along a": {"Cr": -0.002, "Mn": 0.018, "Co1": 0.093, "Co2": 0.079}}}, "structure": {"cell": {"a": 3.495, "c": 15.501}, "sites": [["Cr", "4e", 0, 0, 0.2474], ["Mn", "2a", 0, 0, 0], ["Co", "2b", 0, 0, 0.5], ["Co", "8g", 0, 0.5, 0.1227]], "relaxed_in": "r²SCAN", "starting_structure": "a calculated one from the Alexandria database"}, "ground_state": {"method": "r²SCAN", "program": "dft", "energy_above_hull_meV_per_atom": 171, "magnetic_order": "antiferromagnetic"}, "notes_on_the_results": {"notes": ["In the calculated order, spins are opposed in all of the Cr–Cr pairs at 2.47 Å and in none of the Co1–Co2 pairs at 2.58 Å. An element's sites are numbered as they come in the structure. The real crystal's pattern can be another.", "Spin–orbit coupling is added to the collinear state by second variation. In r²SCAN the spin moments within atomic spheres are Cr ±2.61, Mn ±3.36, Co1 ±1.94, Co2 ±1.82 μB. The magnetic atoms are taken to be those of Cr, Mn, Co1 and Co2.", "The spins lie in the plane at right angles to c. Along c they cost 0.111 meV per magnetic atom more, so K = −1.50 MJ/m³, to within about 0.02 from the k-points and how they are summed.", "In meV per magnetic atom, the energy along a less that along c is made of −0.034 from spin–orbit coupling in second variation with smearing, −0.002 from removing the smearing and −0.075 from the dipolar fields between the atoms (without a sample's shape). Half the change in each element's spin–orbit energy is Cr +0.014, Mn −0.007, Co −0.040. That splits what two elements cause together equally between them, and would add up to the first part if second order were exact.", "Orbital moments are means over a site's atoms, projected on orthogonalised (Löwdin) atomic orbitals, in second variation, and positive where parallel to the atom's spin.", "The dipolar part is summed over the spin density of the run without spin–orbit coupling. It leaves out each atom's field on itself, taking an atom to be all the points that lie nearest to it. With touching spheres as the atoms, it would be −0.074 meV per magnetic atom, in place of −0.075.", "In its projected form, r²SCAN sees the spin density only along the direction that is being tested, so a tilt of the spins away from that direction has no exchange field. Symmetry lets the spins cant when they lie along some of these directions. The projected form leaves out the energy of that canting, which can exceed the whole anisotropy, and reverse its sign.", "The finest k-mesh has 2,904 points. The directions' energies are summed on it by tetrahedra, which have no smearing but converge more slowly with the k-mesh. The density, the spin and orbital moments and the elements' shares have a Gaussian smearing of 0.1 eV. The PAW data and the cutoff, of 561 eV, are the defaults of the DFT code."]}, "run_times": {"this_property": ["r²SCAN single point (16 atoms, 363 k-points, spin-polarised): 26 s on 8 vCPUs (Intel Xeon).", "NumPy and SciPy, dipolar sum over the spin density: 5 s on 8 vCPUs (Intel Xeon).", "r²SCAN single point with force-theorem magnetic anisotropy, continued from the converged state (16 atoms, 363 k-points, 2,904-point k-mesh for the non-self-consistent bands, spin-polarised): 7.8 min on 8 vCPUs (Intel Xeon).", "Together these used 66 vCPU-minutes."]}}